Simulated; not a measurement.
{"formula": "U6Co", "space_group": "I4/mcm", "property": "magnetic ordering temperature, exchange couplings and magnons", "method": {"name": "r²SCAN linear response, with a classical Monte Carlo", "program": "The DFT code and UppASD 6.0.2"}, "notes": ["The spins are turned slightly, with all the electrons free to relax, and the energy is mapped on E = −Σ J e·e over pairs of unit vectors, so a positive J favours parallel spins.", "The response is on a k-mesh of 375 points, with 152 empty bands and a smearing of 0.1 eV.", "The Curie–Weiss temperature is much rougher than an ordering temperature, and can have the wrong sign where couplings compete.", "An element's sites are numbered as they come in the structure.", "The remaining notes are on the crystal's structure and ground state.", "r²SCAN puts the magnetic metals Cr, Fe and Co too low in energy beside many of their compounds, so one that has been made can seem unstable, most of all where that element is among its competing phases.", "A partly filled 5f shell has several states in r²SCAN, and a calculation can end in one that is up to 0.1 eV per atom above the lowest, with another gap and another ranking of the magnetic orders. In our tests, r²SCAN's volumes for metals with moments on uranium ran from 4% too small to 7% too large.", "DFT can miss strong correlation in the 5f bands of uranium, so the real states at the Fermi level may be quite different.", "r²SCAN can give a metal moments that are too large, or that the real one lacks, and can choose the wrong order."], "caution": "The crystal's structure or ground state is in some doubt; see the notes after the results.", "structure": {"cell": {"a": 10.193, "c": 5.189}, "sites": [["U", "8h", 0.0915, 0.5915, 0], ["U", "16k", 0.1072, 0.2151, 0], ["Co", "4a", 0, 0, 0.25]], "relaxed_in": "r²SCAN", "starting_structure": "a calculated one from the Materials Project"}, "values": {"curie_temperature_K": null}, "ground_state": {"method": "r²SCAN", "program": "dft", "energy_above_hull_meV_per_atom": 40, "magnetic_order": "ferrimagnetic", "kind_of_order_is_decided_in_this_method": false}, "notes_on_the_results": {"notes": ["Because of the f moments of U, none of the figures below is given as a value.", "In this calculation it is a metal. Its spins are U1 1.56 and U2 0.57 μB, with what they induce around them. The moments on U1 (0.22 μB) and Co (0.11 μB) count as induced, and not as spins. Spin–orbit coupling is left out, and the functional describes the f moments of U badly, so what follows may be far from the truth.", "The chief couplings in meV, each with the first atom's number of such neighbours and how their spins lie: U2–U2 +20.6 (0.5 at 2.56 Å, parallel), +2.9 (0.5 at 2.56 Å, parallel), +6.4 (1 at 3.02 Å, parallel), +1.2 (1 at 3.02 Å, parallel), −3.2 (2 at 3.39 Å, opposed); U1–U1 +39.6 (1 at 2.64 Å, parallel); U1–U2 +6.3 (2 at 2.83 Å, parallel), −3.3 (4 at 3.26 Å, opposed), −1.9 (2 at 3.32 Å, opposed), −6.7 (2 at 3.84 Å, parallel). They are chosen by strength, number and nearness, and the strongest left out is U2–U2 +10.4 (0.5 at 4.90 Å, parallel), +3.0 (0.5 at 4.90 Å, parallel).", "All of one atom's couplings add up to: U1 +86.7, U2 +56.6 meV. In such a sum each counts as positive where it favours this order. The model fades them out between 7 and 14 Å, and each sum is of the faded ones, though the chief couplings are given whole. Couplings that aren't listed change these sums markedly. Pairs that the crystal's symmetry relates have different couplings in this order, which no Heisenberg model on a rigid lattice would give. One cause may be that the order strains the cell, so that the pairs' lengths differ from those listed by up to 0.07 Å. The couplings are therefore averaged for all but the magnons, and then add up to: U1 +86.7, U2 +56.6 meV. In the model, parallel spins lie 18 meV per spin above this order, with the structure held.", "In the model this order is stable against every small turn, so no spiral, canting or other order lies lower.", "In a classical Monte Carlo (UppASD) it orders at 195 K, against 266 K in mean field. Pairs with the small moments of U2 carry 87% of the couplings. Such moments change their size as they turn, which the model leaves out, so the temperatures are rough. The Curie–Weiss temperature is +160 K. In a ferrimagnet the Curie–Weiss temperature describes only the susceptibility far above the transition, and says little about the transition itself.", "Magnons, by UppASD's linear spin-wave theory without anisotropy: their band is 375 meV wide, and the stiffness D of ħω = Dq² is 1170 meV Å², the geometric mean of three principal values that run from 820 to 1500. That is an exchange stiffness A of 5.8 pJ/m. The higher magnons would be broadened by the electrons' spin flips.", "The remaining notes are on the crystal's structure and ground state.", "The ground state's moments on uranium are the spins alone, without the orbital moments that spin–orbit coupling brings. The real moments on uranium, and their order, may be quite different, and in many such metals they vanish.", "The magnetic order is undecided, since the lowest states are too close to rank with confidence.", "In its magnetic order, a distortion strains the crystal by up to 1.5% and shifts atoms by up to 0.03 Å, which is averaged out in the structure that is given."]}, "run_times": {"this_property": ["r²SCAN single point (14 atoms, 81 k-points, spin-polarised, light settings): 29 s on 4 vCPUs (AMD EPYC).", "r²SCAN single point with exchange couplings (14 atoms, 375 k-points, spin-polarised): 2.6 h on 16 vCPUs (AMD EPYC).", "UppASD, classical Heisenberg Monte Carlo temperature scan with the model's ground state and spin waves (10 spins and 2,146 couplings per cell, supercells of some thousands of spins): 35 s on 16 vCPUs (AMD EPYC).", "Together these used 42 vCPU-hours."]}}